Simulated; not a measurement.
{"formula": "Nb6MoPt", "space_group": "I4/mmm", "property": "relaxed structure and formation energy", "method": {"name": "r²SCAN", "program": "dft", "known_error": "On alloys and other crystals with few anions or none in our tests, it missed measured formation enthalpies by 0.05 eV per atom and volumes by 1.5% on average. Its competing phases and elements may have used any of our builds. Put on one zero, their energies agreed within 0.13 meV per atom in nine of ten, but about one magnetic run in fifty ended in another state."}, "notes": ["A learned potential took the relaxation's first steps, and DFT finished it. No distortion of lower symmetry was looked for, except any that an order of spins or orbitals brings, so the crystal may be unstable against one.", "The values with spin–orbit coupling rest on a further run, with no atom moved. All the others leave it out.", "The hull is built from a list of measured and predicted phases of these elements, in the same method. Most of those were relaxed by a learned potential and then loosely by DFT, which in a few left the potential's cell as it was.", "In our tests the cohesive energies of 22 transition metals missed by 0.4 eV per atom on average, and a compound carries its elements' errors in proportion.", "The states at the Fermi level are averaged over about 0.1 eV.", "A label such as Nb1 counts that element's sites, in the structure's order.", "The formation energy is relative to bcc Nb, bcc Mo and fcc Pt.", "Our list of phases has no other structure of this formula, so none was compared."], "structure": {"cell": {"a": 4.6, "c": 13.084}, "sites": [["Nb", "4e", 0, 0, 0.2477], ["Nb", "8g", 0, 0.5, 0.1241], ["Mo", "2a", 0, 0, 0], ["Pt", "2b", 0, 0, 0.5]], "relaxed_in": "r²SCAN", "before_relaxation": {"source": "a calculated one from the Alexandria database", "space_group": "I4/mmm", "cell": {"a": 4.626, "c": 13.127}, "sites": [["Nb", "4e", 0, 0, 0.2478], ["Nb", "8g", 0, 0.5, 0.1237], ["Mo", "2a", 0, 0, 0], ["Pt", "2b", 0, 0, 0.5]]}}, "values": {"formation_energy_eV_per_atom": -0.209, "energy_above_hull_meV_per_atom": 75, "cohesive_energy_eV_per_atom": 6.45, "band_gap_eV": 0.0, "states_at_fermi_level_per_eV_per_atom": 0.79, "unenhanced_sommerfeld_coefficient_mJ_per_K2_per_mol_of_atoms": 1.85, "density_g_per_cm3": 10.18, "volume_Å3_per_atom": 17.3, "magnetic_order": "none", "formation_energy_with_spin_orbit_eV_per_atom": -0.211, "band_gap_with_spin_orbit_eV": 0.0, "states_at_fermi_level_with_spin_orbit_per_eV_per_atom": 0.77, "dimensions_of_bonding": 3, "is_polar": false, "nearest_neighbours_Å": {"Nb–Nb": 2.81, "Nb–Mo": 2.82, "Nb–Pt": 2.82}, "neighbours": {"Nb1": "12 Nb (4 at 2.81, 4 at 2.85 and 4 at 3.25 Å), 1 Mo at 3.24 Å and 1 Pt at 3.30 Å", "Nb2": "10 Nb (4 at 2.81 to 2.85 and 6 at 3.25 to 3.29 Å), 2 Mo at 2.82 Å and 2 Pt at 2.82 Å", "Mo": "10 Nb (8 at 2.82 and 2 at 3.24 Å) and 4 Pt at 3.25 Å", "Pt": "10 Nb (8 at 2.82 and 2 at 3.30 Å) and 4 Mo at 3.25 Å"}, "lowest_mixture_of_other_formulas": [{"formula": "Nb13Pt3", "space_group": "Fm-3", "share_of_atoms": 0.667, "formation_energy_eV_per_atom": -0.37, "structure_is_from": "our own calculations"}, {"formula": "Nb5Mo3", "space_group": "P4/mmm", "share_of_atoms": 0.333, "formation_energy_eV_per_atom": -0.11, "structure_is_from": "OQMD"}], "energy_above_that_mixture_meV_per_atom": 75}, "notes_on_the_results": {"notes": ["No lower state came from starting with parallel or opposed spins."]}, "run_times": {"relaxation_and_ground_state": ["The learned potential PET-MAD, first guess at the structure, which DFT may not use (8 atoms): 17 s on 4 vCPUs (Intel Xeon).", "r²SCAN single point, 14 runs (8 atoms): from 8 s (243 k-points, light settings) to 23 s (243 k-points, spin-polarised, light settings) on 4 vCPUs (Intel Xeon), summing to 3.7 min.", "r²SCAN relaxation (8 atoms, 256 k-points, 5 steps): 17 s on 4 vCPUs (Intel Xeon).", "r²SCAN relaxation (8 atoms, 800 k-points, 5 steps): 17 s on 16 vCPUs (Intel Xeon).", "r²SCAN single point with band energies (8 atoms, 288 k-points, bands at 153 k-points): 17 s on 4 vCPUs (Intel Xeon).", "r²SCAN single point with density of states (8 atoms, 147 k-points, 1,176-point k-mesh for the density of states): 24 s on 4 vCPUs (Intel Xeon).", "r²SCAN+SOC single point with density of states (8 atoms, 147 k-points, 1,176-point k-mesh for the density of states): 10 s on 16 vCPUs (AMD EPYC).", "Together these used 27 vCPU-minutes."]}}